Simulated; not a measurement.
{"material": "ZrO2 with N on 3.12% of the anion sites and compensating vacancies on 1.56% of the O sites, as a (001) film at +2% biaxial strain", "series": ["Fluorite oxides with 2 N on anion sites and 1 anion vacancy, in a cell of 32 formula units, as a (001) film at +2% strain: the host changes", "ZrO2 with 2 N on anion sites and 1 anion vacancy, in a cell of 32 formula units, as a (001) film: the strain changes"], "method": "Plane-wave PAW DFT in our DFT code, with static nuclei, in a neutral periodic cell of 32 formula units, Zr32O61N2. Structures were searched with the learned potential PET-MAD, which also proposed the steps, and relaxed on r²SCAN+rVV10's forces at the k-point (¼, ¼, ¼). Values in r²SCAN, PBEsol and LDA are each relaxed again in that functional, on its own lattice, and HSE06's are single points on the r²SCAN+rVV10 structures. Energies, gaps and charges are taken on four k-points that include Γ, after a search for lower electronic states, which also tries spin in the main method, and in the others if the gap is narrow. A gap is between the last filled and the first empty level there, a defect's included. The smooth cutoff is centred at 570 eV, or 510 eV in HSE06. The film is a bulk cell with no surfaces, whose plane is held at this strain from the same composition's stress-free polar phase (positive is tensile). It can stretch and shear out of that plane. The polar phase's long axis is a, its polar and spacer layers alternate along b, and its polar axis is c. Space groups are those of the pure oxides. The starting state was tested for a plateau by relaxing its atoms further, towards 0.001 eV/Å, and then its cell if they moved, and any fall of over 0.5 meV per formula unit was kept. The reversed states and any minimum on a route weren't tested so. Coordinations are Hoppe's effective ones, with their weighted bond lengths. The dopants' and vacancies' sites aren't searched again in the reversed state, so it can differ in energy. Uniform reversal is a climbing elastic band on which the rows of anions along c are held in step, as is the ions' net shift along a and b. The atoms are otherwise free. A barrier is its top over the starting state. That top wasn't tested for a second unstable direction, so a lower way may lie beside it. The polarisation is half the charge that a reversal moves along c, by Berry phases. Those phases, and the images' and the reversed state's energies, are at (¼, ¼, ¼). The steepest slope is the field along c at which the band's own path would run downhill throughout. Nothing is relaxed in a field, so it only estimates the intrinsic coercive field. Real films switch by nuclei and moving walls, at lower fields. The free path holds no atoms, and its barrier depends on the cell's size. It was searched with PET-MAD, on which its way between the saddles rests. The other methods have only the saddle that is highest in the main one.", "known_errors": ["The checks against measurements give mean differences, for r²SCAN+rVV10 unless another method is named. Our marks were set beforehand. A value's is in brackets, and changes between compositions or stresses have to be within 50% of their size, with 80% going the right way.", "The polarisation by the tetragonal route, against spontaneous ones inferred from Y-doped HfO2 films: 12% off on 3 values (mark 20%). This met our marks.", "That polarisation, against √3 times the remanent one of (111) HfO2 films with Ce, Y or Zr: 2.1 times as large on 5 values (mark 20%); the changes are 46% off; 2 of 2 go the right way. This missed our marks. A remanent value counts only the part of a film that is polar and switches.", "The steepest slope of a uniform reversal's energy against its polarisation, on the route where it's least, against the coercive fields along c of (111) HfO2 films with Ce, Y or Zr: 7.7 times as large on 5 values (mark 50%). This missed our marks. Films switch by nuclei and moving walls.", "Barriers have no measured values. Other dopants weren't checked, nor the effects of vacancies or strain.", "VASP's r²SCAN+rVV10 differs by 4% on 22 barriers (of 74 meV per formula unit on average).", "In undoped crystals, on 24 barriers (of 106 meV per formula unit on average), the differences from the RPA are 5% for r²SCAN+rVV10, 7% for r²SCAN, 5% for PBEsol, 9% for LDA and 12% for HSE06.", "The free path is searched twice, the second time harder, and the lower sound one is kept. ", "Our DFT code warns that the Berry phases' mesh is coarse, but 2×2×4 k-points changed 15 polarisations by 0.3% at most.", "Another quasi-random arrangement of the dopants changed 48 uniform barriers by 11% on average, and 37 meV per formula unit at most."], "doubts": ["Some of these results are doubtful; see the notes after them."], "starting_state": {"r²SCAN+rVV10": {"a_b_c_A": [5.372, 5.166, 5.043], "angles_deg": [89.9, 90.2, 90.0], "volume_per_cation_site_A3": 34.98, "by_element": {"Zr": {"coordination": 6.5, "bond_A": 2.158, "bader_charge_e": 2.67}, "O": {"coordination": 3.3, "bond_A": 2.158, "bader_charge_e": -1.35}, "N": {"coordination": 3.8, "bond_A": 2.149, "bader_charge_e": -1.68}}, "mean_anion_shifts_from_fluorite_A": {"tetragonal_along_a": 0.366, "polar_along_c": 0.252, "antipolar_along_c": 0.25}, "mean_stress_in_the_plane_GPa": 8.1}, "gap_eV": {"r²SCAN+rVV10": 3.48, "HSE06": 4.45}}, "uniform_reversal": {"by the tetragonal structure": {"motion": "The threefold oxygens go back through their fluorite sites, and the same layers end polar.", "barrier_meV_per_formula_unit": {"r²SCAN+rVV10": 25.3, "LDA": 33.6, "HSE06": 12.1}, "HSE06_along_the_band": {"about": "The r²SCAN+rVV10 top is image 20, where the start is 0. HSE06 was run on each inner image whose r²SCAN+rVV10 energy over the start is positive and exceeds 80% of HSE06's at that top, and its highest counts as its top. Its own path wasn't relaxed.", "energy_by_image_meV_per_formula_unit": {"1": 7.4, "2": 12.1, "3": 1.4, "10": -9.3, "16": -14.1, "19": -0.4, "20": 9.0, "21": 10.2, "22": 9.9, "the band's end": 7.8}}, "polarisation_uC_per_cm2": {"r²SCAN+rVV10": 41.8, "r²SCAN": 39.2, "PBEsol": 43.0, "LDA": 46.1}, "reversed_state's_energy_meV_per_formula_unit": {"r²SCAN+rVV10": 9.6, "r²SCAN": 8.5, "PBEsol": 8.9, "LDA": 10.4}, "no_field": "In r²SCAN+rVV10, r²SCAN, PBEsol and LDA the band takes another way, or is too irregular for one.", "r²SCAN+rVV10": {"tetragonal_minimum": "a distorted one, in which only 0% of the Hf and Zr that could have eight bonds keep them", "note": "A structure on the way lies below both polar states, so they're only metastable against it.", "anions'_mean_travel_against_the_cations_A": 0.49, "effective_charge_of_an_anion_over_that_travel_e": -1.89, "images": {"charge_switched_uC_per_cm2": [0.0, 3.9, 8.9, 12.6, 15.2, 19.9, 25.4, 31.9, 37.6, 37.8, 39.8, 41.8, 43.8, 45.0, 46.6, 48.4, 50.0, 51.1, 55.6, 60.7, 65.5, 73.2, 79.3, 83.6], "energy_meV_per_formula_unit": [0.0, 11.8, 22.4, 14.7, 1.1, 6.0, 6.4, -4.6, -14.6, 2.3, 16.0, 5.7, -17.3, -29.3, -19.4, 0.4, 12.0, 6.7, 7.1, 20.5, 25.3, 20.7, 16.0, 9.6], "largest_force_left_eV_per_A": 0.04}}, "top": {"r²SCAN+rVV10": {"a_b_c_A": [5.372, 5.166, 5.097], "angles_deg": [90.0, 85.2, 90.0], "volume_per_cation_site_A3": 35.23, "by_element": {"Zr": {"coordination": 6.2, "bond_A": 2.136, "bader_charge_e": 2.67}, "O": {"coordination": 3.2, "bond_A": 2.138, "bader_charge_e": -1.35}, "N": {"coordination": 3.9, "bond_A": 2.159, "bader_charge_e": -1.72}}, "mean_anion_shifts_from_fluorite_A": {"tetragonal_along_a": 0.375, "polar_along_c": -0.13, "antipolar_along_c": -0.211}, "mean_stress_in_the_plane_GPa": 4.1}, "gap_eV": {"r²SCAN+rVV10": 3.64, "HSE06": 4.61}}}, "with the layers changing roles": {"motion": "The spacer layers turn polar as the polar ones turn into spacers. Halfway is the Pbcn structure, or the tetragonal one where the antipolar shift vanishes.", "barrier_meV_per_formula_unit": {"r²SCAN": 22.9, "PBEsol": 28.2, "LDA": 36.2}, "another_way": "In r²SCAN+rVV10 this band keeps an antipolar shift halfway, as the Pbcn structure does. A second band to the same state, begun by the tetragonal structure, didn't settle on a saddle. Its highest image lies at 34.6 meV per formula unit.", "polarisation_uC_per_cm2": {"r²SCAN+rVV10": 43.1, "r²SCAN": 39.3, "PBEsol": 43.9, "LDA": 47.7}, "steepest_slope_as_a_field_there_and_back_MV_per_cm": {"r²SCAN+rVV10": [21.0, 20.8], "r²SCAN": [21.0, 23.0], "PBEsol": [25.5, 25.2], "LDA": [30.2, 27.6]}, "reversed_state's_energy_meV_per_formula_unit": {"r²SCAN+rVV10": 23.8, "r²SCAN": 22.5, "PBEsol": 25.8, "LDA": 28.0}, "antipolar_shift_near_halfway_A": {"r²SCAN+rVV10": 0.26, "r²SCAN": 0.26, "PBEsol": 0.27, "LDA": 0.25}, "r²SCAN+rVV10": {"note": "A structure on the way lies below both polar states, so they're only metastable against it.", "anions'_mean_travel_against_the_cations_A": 0.501, "effective_charge_of_an_anion_over_that_travel_e": -1.91, "images": {"charge_switched_uC_per_cm2": [0.0, 2.6, 6.0, 10.0, 14.6, 18.7, 30.7, 40.9, 51.6, 62.6, 76.8, 80.4, 86.2], "energy_meV_per_formula_unit": [0.0, 3.0, 10.5, 17.8, 18.3, -0.5, -0.1, -35.1, -12.9, 20.0, 28.0, 26.3, 23.8], "largest_force_left_eV_per_A": 0.06}}, "top": {"r²SCAN+rVV10": {"a_b_c_A": [5.372, 5.166, 5.065], "angles_deg": [90.3, 87.7, 90.0], "volume_per_cation_site_A3": 35.11, "by_element": {"Zr": {"coordination": 6.2, "bond_A": 2.139, "bader_charge_e": 2.67}, "O": {"coordination": 3.2, "bond_A": 2.144, "bader_charge_e": -1.35}, "N": {"coordination": 3.0, "bond_A": 2.079, "bader_charge_e": -1.67}}, "mean_anion_shifts_from_fluorite_A": {"tetragonal_along_a": 0.38, "polar_along_c": -0.196, "antipolar_along_c": 0.237}, "mean_stress_in_the_plane_GPa": 5.3}, "gap_eV": {"r²SCAN+rVV10": 3.07, "HSE06": 3.96}}}, "across the cation planes": {"motion": "The threefold oxygens go on through a plane of cations, by the Pbcm structure. That moves charge the opposite way to the other two routes.", "barrier_meV_per_formula_unit": {"r²SCAN+rVV10": 155.4, "r²SCAN": 169.9, "PBEsol": 154.8, "LDA": 147.7, "HSE06": 191.4}, "polarisation_uC_per_cm2": {"r²SCAN+rVV10": 69.2, "r²SCAN": 71.2, "PBEsol": 68.7, "LDA": 67.3}, "steepest_slope_as_a_field_there_and_back_MV_per_cm": {"r²SCAN+rVV10": [15.1, 14.1], "r²SCAN": [16.6, 15.3], "PBEsol": [16.2, 14.9], "LDA": [15.7, 14.7]}, "reversed_state's_energy_meV_per_formula_unit": {"r²SCAN+rVV10": 17.2, "r²SCAN": 16.6, "PBEsol": 15.6, "LDA": 16.5}, "r²SCAN+rVV10": {"anions'_mean_travel_against_the_cations_A": 0.741, "effective_charge_of_an_anion_over_that_travel_e": -2.07, "images": {"charge_switched_uC_per_cm2": [0.0, 8.6, 19.7, 34.2, 51.5, 70.5, 88.6, 105.0, 118.8, 129.7, 138.5], "energy_meV_per_formula_unit": [0.0, 9.0, 38.1, 85.6, 134.1, 155.2, 136.5, 93.7, 51.8, 25.6, 17.2], "largest_force_left_eV_per_A": 0.07}}, "top": {"r²SCAN+rVV10": {"a_b_c_A": [5.372, 5.166, 4.903], "angles_deg": [90.5, 90.0, 90.0], "volume_per_cation_site_A3": 34.01, "by_element": {"Zr": {"coordination": 6.2, "bond_A": 2.154, "bader_charge_e": 2.66}, "O": {"coordination": 3.1, "bond_A": 2.144, "bader_charge_e": -1.34}, "N": {"coordination": 3.9, "bond_A": 2.131, "bader_charge_e": -1.65}}, "mean_anion_shifts_from_fluorite_A": {"tetragonal_along_a": 0.354, "polar_along_c": 0.611, "antipolar_along_c": 0.611}, "mean_stress_in_the_plane_GPa": 9.0}, "gap_eV": {"r²SCAN+rVV10": 2.73, "HSE06": 3.71}}}}, "easiest_uniform_route": {"r²SCAN+rVV10": "by the tetragonal structure", "LDA": "by the tetragonal structure"}, "lowest_free_path_found": {"search": "PET-MAD relaxed 14 paths, towards 3 reversed states. The one that was kept, by its r²SCAN+rVV10 top, began as the route by the tetragonal structure, taken as a moving front. It has 3 high summits in PET-MAD, of which r²SCAN+rVV10 refined 1.", "barrier_meV_per_formula_unit": {"r²SCAN+rVV10": 18.8, "r²SCAN": 13.0, "PBEsol": 15.1, "LDA": 22.2}, "PET-MAD": {"deepest_well_on_the_way_under_both_polar_states_meV_per_formula_unit": 54}, "r²SCAN+rVV10": {"barrier_eV_per_cell": 0.6, "barrier_over_the_lowest_uniform_one": 0.74, "rows_of_oxygen_at_the_top": {"under a fifth of the way": 0, "on their way": 0, "over four fifths of the way": 8}}, "top": {"r²SCAN+rVV10": {"a_b_c_A": [5.372, 5.166, 5.085], "angles_deg": [89.9, 86.3, 90.0], "volume_per_cation_site_A3": 35.2, "by_element": {"Zr": {"coordination": 6.2, "bond_A": 2.141, "bader_charge_e": 2.67}, "O": {"coordination": 3.2, "bond_A": 2.143, "bader_charge_e": -1.35}, "N": {"coordination": 3.9, "bond_A": 2.158, "bader_charge_e": -1.71}}, "mean_anion_shifts_from_fluorite_A": {"tetragonal_along_a": 0.364, "polar_along_c": -0.136, "antipolar_along_c": -0.197}, "mean_stress_in_the_plane_GPa": 5.3}, "gap_eV": {"r²SCAN+rVV10": 3.64, "HSE06": 4.61}}}, "changes": {"from": "ZrO2 with N on 3.12% of the anion sites and compensating vacancies on 1.56% of the O sites, as a (001) film at 0% biaxial strain", "the barrier to uniform reversal by the tetragonal structure, in meV per formula unit": {"r²SCAN+rVV10": -9.0, "LDA": 2.6, "HSE06": -21.8, "methods_agree_on_the_sign": "no among these, but there is no value in r²SCAN and PBEsol"}, "the barrier to uniform reversal with the layers changing roles, in meV per formula unit": "Not compared, as the two cases' bands pass by different structures halfway.", "the barrier to uniform reversal across the cation planes, in meV per formula unit": {"r²SCAN+rVV10": 5.8, "r²SCAN": 9.8, "PBEsol": 3.4, "LDA": -3.7, "HSE06": 11.9, "methods_agree_on_the_sign": "no"}, "the barrier on the lowest free path found, in meV per formula unit": {"r²SCAN+rVV10": -13.5, "r²SCAN": -20.0, "PBEsol": -17.8, "LDA": -6.0, "methods_agree_on_the_sign": "yes"}, "the polarisation that reverses by the tetragonal structure, in μC/cm²": {"r²SCAN+rVV10": -7.3, "r²SCAN": -8.2, "PBEsol": -6.9, "LDA": -5.3, "methods_agree_on_the_sign": "yes"}, "the polarisation that reverses across the cation planes, in μC/cm²": {"r²SCAN+rVV10": 2.7, "r²SCAN": 3.7, "PBEsol": 2.5, "LDA": 0.7, "methods_agree_on_the_sign": "yes"}}, "r²SCAN+rVV10_structure_at_the_top_by_the_tetragonal_structure": {"cell_A": [[10.743, 0.0, 0.0], [0.0, 10.331, 0.0], [0.851, -0.001, 10.159]], "fractional_positions": {"Zr": "0.9843 0.9956 0.0215; 0.0044 0.0129 0.5422; 0.0142 0.2344 0.2785; 0.0118 0.2347 0.7737; 0.9879 0.4764 0.0072; 0.9778 0.5051 0.5270; 0.0353 0.7178 0.2750; 0.0117 0.7364 0.7902; 0.2653 0.0133 0.2811; 0.2559 0.0170 0.7700; 0.2342 0.2502 0.0233; 0.2323 0.2563 0.5200; 0.2797 0.5104 0.2852; 0.2608 0.5131 0.7873; 0.2388 0.7691 0.0113; 0.2300 0.7518 0.5262; 0.4836 0.9980 0.0202; 0.4889 0.9916 0.5175; 0.5119 0.2423 0.2790; 0.5066 0.2349 0.7693; 0.4854 0.4835 0.0124; 0.4845 0.5020 0.5305; 0.5276 0.7357 0.2830; 0.5113 0.7378 0.7890; 0.7507 0.0230 0.2696; 0.7555 0.0161 0.7680; 0.7338 0.2594 0.0131; 0.7410 0.2586 0.5139; 0.7802 0.5192 0.2829; 0.7592 0.5161 0.7883; 0.7390 0.7689 0.0150; 0.7388 0.7489 0.5286", "O": "0.1538 0.1145 0.1514; 0.1095 0.1134 0.3971; 0.1036 0.1184 0.9049; 0.0695 0.3437 0.1163; 0.1729 0.3498 0.3555; 0.0667 0.3574 0.6139; 0.1470 0.3659 0.8742; 0.1945 0.6447 0.1705; 0.1237 0.6023 0.4126; 0.1526 0.6258 0.6681; 0.1102 0.6190 0.9185; 0.0679 0.8487 0.1125; 0.1490 0.8622 0.3724; 0.0651 0.8469 0.6196; 0.1527 0.8651 0.8623; 0.4017 0.1343 0.1482; 0.3575 0.1395 0.3986; 0.4005 0.1277 0.6469; 0.3524 0.1349 0.8958; 0.3184 0.3986 0.1119; 0.4208 0.3964 0.3716; 0.3145 0.4025 0.6169; 0.4021 0.3867 0.8602; 0.4428 0.6028 0.1732; 0.3669 0.6425 0.4156; 0.4027 0.6273 0.6703; 0.3595 0.6307 0.9190; 0.3217 0.9008 0.1197; 0.4185 0.8960 0.3598; 0.3191 0.8966 0.6111; 0.3994 0.8841 0.8765; 0.6499 0.1215 0.1425; 0.6051 0.1177 0.3963; 0.6504 0.1217 0.6438; 0.6014 0.1169 0.8928; 0.5704 0.3507 0.1158; 0.6740 0.3539 0.3566; 0.5689 0.3503 0.6092; 0.6462 0.3673 0.8705; 0.6919 0.6518 0.1737; 0.6163 0.6137 0.4159; 0.6498 0.6236 0.6692; 0.6101 0.6221 0.9211; 0.5725 0.8585 0.1166; 0.6728 0.8658 0.3753; 0.5660 0.8535 0.6231; 0.6545 0.8660 0.8643; 0.9015 0.1315 0.1494; 0.8621 0.1147 0.3990; 0.8924 0.1445 0.6493; 0.8516 0.1306 0.8974; 0.8175 0.3988 0.1080; 0.9147 0.3835 0.3753; 0.8094 0.4092 0.6130; 0.8972 0.3847 0.8590; 0.9448 0.5924 0.1654; 0.8993 0.6308 0.6702; 0.8600 0.6315 0.9192; 0.8271 0.8954 0.1300; 0.8271 0.9065 0.6020; 0.8991 0.8857 0.8746", "N": "0.1403 0.1148 0.6472; 0.8751 0.6549 0.4066"}}, "notes_on_the_results": {"doubts": ["In r²SCAN+rVV10 the band by the tetragonal structure passes through a structure 29 meV per formula unit below both polar states. The barrier that is given counts from the start, and the climb out of that structure is larger.", "In r²SCAN the band by the tetragonal structure falls into another phase, and has its top between two forms of that, so its top (26.5 meV per formula unit) isn't counted as this route's barrier.", "In PBEsol the band by the tetragonal structure falls into another phase, and has its top between two forms of that, so its top (28.6 meV per formula unit) isn't counted as this route's barrier.", "In r²SCAN+rVV10 the band with the layers changing roles passes through a structure 35 meV per formula unit below both polar states. The barrier that is given counts from the start, and the climb out of that structure is larger.", "The structure found as the top of the route with the layers changing roles lies no higher than an end of its path in HSE06 (20.2 meV per formula unit), so it's no top there, and isn't given as a barrier.", "In PET-MAD the free path passes through a structure 54 meV per formula unit below both polar states. The barrier that is given counts from the start, and the climb out of that structure is larger.", "The structure found as the free path's top lies no higher than an end of its path in HSE06 (6.4 meV per formula unit), so it's no top there, and isn't given as a barrier."]}, "run_times": ["tighter r²SCAN+rVV10 relaxations of the phases in our DFT code, 6 runs (95 atoms): 45 to 92 s each on 8 vCPUs (AMD EPYC 9755, Intel Xeon).", "one route's r²SCAN+rVV10 relaxations and elastic bands in our DFT code, with starts and steps from PET-MAD, 5 runs (95 atoms): 729 to 1,785 s each on 8 vCPUs (AMD EPYC 9755).", "a search for paths with PET-MAD, and its r²SCAN+rVV10 saddles in our DFT code, 2 runs (95 atoms): 1,216 to 2,364 s each on 16 vCPUs (AMD EPYC 9755, Intel Xeon 6975P-C).", "r²SCAN+rVV10 single points in our DFT code, with a search for lower electronic states and Bader charges (95 atoms): 1,917 s on 8 vCPUs (AMD EPYC 9755).", "the phases, bands and saddle relaxed again in r²SCAN, in our DFT code, with steps from PET-MAD (95 atoms): 5,030 s on 8 vCPUs (AMD EPYC 9755).", "tighter r²SCAN relaxations of the phases in our DFT code (95 atoms): 242 s on 8 vCPUs (AMD EPYC 9755).", "r²SCAN single points in our DFT code, with a search for lower electronic states (95 atoms): 684 s on 8 vCPUs (AMD EPYC 9755).", "the phases, bands and saddle relaxed again in PBEsol, in our DFT code, with steps from PET-MAD (95 atoms): 2,372 s on 8 vCPUs (AMD EPYC 9755).", "tighter PBEsol relaxations of the phases in our DFT code (95 atoms): 213 s on 8 vCPUs (AMD EPYC 9755).", "PBEsol single points in our DFT code, with a search for lower electronic states (95 atoms): 211 s on 8 vCPUs (AMD EPYC 9755).", "the phases, bands and saddle relaxed again in LDA, in our DFT code, with steps from PET-MAD (95 atoms): 3,579 s on 8 vCPUs (AMD EPYC 9755).", "tighter LDA relaxations of the phases in our DFT code (95 atoms): 205 s on 8 vCPUs (AMD EPYC 9755).", "LDA single points in our DFT code, with a search for lower electronic states (95 atoms): 207 s on 8 vCPUs (AMD EPYC 9755).", "HSE06 single points in our DFT code, with a search for lower electronic states, 4 runs (95 atoms): 12 to 65 s each on one H100.", "r²SCAN+rVV10 single points in our DFT code, with a search for lower electronic states and Berry phases (95 atoms): 2,378 s on 8 vCPUs (AMD EPYC 9755).", "r²SCAN single points in our DFT code, with a search for lower electronic states and Berry phases (95 atoms): 2,927 s on 8 vCPUs (AMD EPYC 9755).", "PBEsol single points in our DFT code, with a search for lower electronic states and Berry phases (95 atoms): 798 s on 8 vCPUs (AMD EPYC 9755).", "LDA single points in our DFT code, with a search for lower electronic states and Berry phases (95 atoms): 909 s on 8 vCPUs (AMD EPYC 9755).", "r²SCAN+rVV10 single points in our DFT code, with a search for lower electronic states (95 atoms): 191 s on 8 vCPUs (AMD EPYC 9755)."]}